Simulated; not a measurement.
{"formula": "NdMg2Pd9", "space_group": "P4/mmm", "property": "pair of antisites", "of": {"defect": "Mg and Nd on each other's sites", "charge": 0}, "method": {"name": "r²SCAN supercell, relaxed in a fixed cell", "program": "our DFT code", "known_error": "It wasn't checked against measurement; in our tests larger cells changed it by up to 0.52 eV, and may change it by more where the two atoms aren't neighbours or leave their sites."}, "notes": ["Two nearby atoms of unlike elements, from among Mg, Nd and Pd, were exchanged in a supercell of 96 atoms that repeats every 11.5 Å, and all atoms were relaxed in the fixed cell.", "An element's sites are numbered in the order in which the structure lists them.", "The remaining notes are on the crystal's structure and ground state.", "Nd is calculated as trivalent, with its 4f electrons held in the core, so their moment and levels are left out. Its PAW file is pslibrary's, regenerated with an added f projector that was set by agreement with VASP."], "caution": "Some of these results are doubtful; see the notes after them.", "values": {"energy_to_exchange_two_nearby_atoms_eV": -0.15}, "structure": {"cell": {"a": 4.073, "c": 11.723}, "sites": [["Nd", "1a", 0, 0, 0], ["Mg", "2g", 0, 0, 0.3421], ["Pd", "1c", 0.5, 0.5, 0], ["Pd", "2e", 0, 0.5, 0.5], ["Pd", "2h", 0.5, 0.5, 0.3411], ["Pd", "4i", 0, 0.5, 0.1825]], "relaxed_in": "r²SCAN", "starting_structure": "a calculated one from the Alexandria database"}, "ground_state": {"method": "r²SCAN", "program": "our DFT code", "energy_above_hull_meV_per_atom": 25, "magnetic_order_without_4f_moments": "none"}, "repeats": [{"of": "a swap", "report": ["Swap, by VASP in r²SCAN, with the atoms where our DFT code left them: −0.19 eV.", "It ran on the relaxation's k-points, where it gave −0.20 eV, and takes the first calculation's correction for finer ones. Its own bands weren't checked for crowding by electrons or holes.", "The repeat keeps the first calculation's atoms and supercell, so it doesn't show whether a lower form was missed, or test the supercell's size.", "The f projector that our DFT code uses for Nd was set by agreement with VASP, so the two codes aren't wholly independent here."]}], "notes_on_the_results": {"notes": ["The cheapest pair is Mg–Nd (4.01 Å), whose exchange takes −0.15 eV. Since that is below zero, the crystal is lower with some atoms exchanged than in this order.", "The mean distance to the atoms that were nearest to each site goes from 2.80 to 2.89 Å with Nd on Mg's site (12 Pd) and from 2.93 to 2.84 Å with Mg on Nd's site (12 Pd).", "A learned potential (PET-OMat) gave DFT its first guesses, and found no other low minimum by pushing the atoms around this pair, leaving aside any in which it goes back. Also relaxed: Mg–Pd3 (2.88 Å), 0.43 eV higher; Mg–Pd2 (2.75 Å), 0.61 eV higher; Mg–Pd4 (2.77 Å), 1.05 eV higher. That comparison is only on the relaxation's coarser k-points. Further pairs were relaxed only with that potential, which puts Nd–Pd3 (4.93 Å), Nd–Pd4 (2.95 Å), Mg–Pd1 (4.94 Å) and 2 more higher, though it can misrank them."]}, "run_times": {"this_property": ["The learned potential PET-OMat, relaxations of a supercell with an antisite pair (96 atoms, 9 defect positions): 53 s on 16 vCPUs (AMD EPYC).", "Our DFT code, r²SCAN relaxation in a fixed cell, 5 runs (96 atoms, 3×3×3 k-mesh, 4 steps): 70 s to 2.9 min each on 16 vCPUs (AMD EPYC), summing to 10 min.", "Our DFT code, r²SCAN single point, 10 runs: from 11 s (12 atoms, 1,000 k-points) to 6.7 min (96 atoms, 3×3×3 k-mesh, spin-polarised) on 16 vCPUs (AMD EPYC), summing to 45 min.", "Our DFT code, r²SCAN single point (12 atoms, 216 k-points): 12 s on 4 vCPUs (Intel Xeon).", "Together these used 15 vCPU-hours.", "Its runs, timed or not, include those on the perfect crystal."]}}